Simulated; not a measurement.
{"formula": "C10H22O4", "space_group": "P2_1/c", "property": "spin–orbit splittings at the band edges", "method": {"name": "r²SCAN with spin–orbit coupling", "program": "dft", "known_error": "In our tests on 11 semiconductors with no atom heavier than tellurium, r²SCAN's split-off energies were typically 5% under the measured ones (in Carrier and Wei, arXiv:cond-mat/0403409), while its gaps are usually too narrow, and its spin splittings have had only one test against measurement (Sakano et al., arXiv:1205.3005)."}, "notes": ["The bands, and so the gap, were made self-consistent with spin–orbit coupling, with no atom moved.", "The crystal has an inversion, which with time reversal keeps every level twofold, so no band's spins are split.", "Coordinates of k are in the reciprocal axes of the conventional cell.", "The remaining notes are on the crystal's structure and ground state.", "In a crystal of molecules, the gap in r²SCAN+rVV10 was typically 35 to 45% narrower than by G₀W₀ in our tests."], "values": {"r²SCAN_gap_without_the_coupling_eV": 6.3, "r²SCAN_gap_with_the_coupling_eV": 6.3, "valence_top_at": "zone-boundary point k = (0, 0.5, 0.5)", "conduction_bottom_at": "near k = (0.17, 0, −0.17)", "valence_spin_splitting_meV": 0, "valence_spin_splitting_coefficient_α_eV_Å": 0, "conduction_spin_splitting_meV": 0, "conduction_spin_splitting_coefficient_α_eV_Å": 0}, "structure": {"cell": {"a": 8.378, "b": 6.804, "c": 9.488, "beta": 101.62}, "sites": [["C", "4e", 0.0171, 0.1059, 0.4815], ["C", "4e", 0.1252, 0.7036, 0.1211], ["C", "4e", 0.2804, 0.721, 0.0632], ["C", "4e", 0.4197, 0.6844, 0.6697], ["C", "4e", 0.4177, 0.2054, 0.8771], ["H", "4e", 0.0188, 0.6261, 0.7379], ["H", "4e", 0.0673, 0.1496, 0.0985], ["H", "4e", 0.1209, 0.1074, 0.4266], ["H", "4e", 0.1512, 0.6157, 0.22], ["H", "4e", 0.2564, 0.6962, 0.462], ["H", "4e", 0.3172, 0.5729, 0.0377], ["H", "4e", 0.3182, 0.1392, 0.7997], ["H", "4e", 0.3916, 0.5296, 0.6834], ["H", "4e", 0.3875, 0.1393, 0.3857], ["H", "4e", 0.4279, 0.7474, 0.2757], ["H", "4e", 0.4208, 0.1382, 0.9823], ["O", "4e", 0.0598, 0.2087, 0.6142], ["O", "4e", 0.0734, 0.6053, 0.6569]], "relaxed_in": "r²SCAN+rVV10", "starting_structure": "a measured one from the Crystallography Open Database"}, "ground_state": {"method": "r²SCAN+rVV10", "program": "dft", "energy_above_hull_meV_per_atom": 103, "magnetic_order": "none"}, "notes_on_the_results": {"notes": ["Without the coupling, neither edge is a threefold level that lies clear of the other bands, so no split-off energy is given.", "The remaining notes are on the crystal's structure and ground state.", "Its volume ends 6% smaller than in the measured structure from which it began. The calculation leaves out thermal and zero-point expansion."]}, "run_times": {"this_property": ["r²SCAN single point, 2 runs (72 atoms): 7 s (18 k-points) and 21 s (80 k-points) on 16 vCPUs (Intel Xeon).", "r²SCAN single point with band energies, 3 runs (72 atoms, 18 k-points): from 13 s (bands at 50 k-points) to 28 s (bands at 66 k-points) on 16 vCPUs (Intel Xeon), summing to 59 s.", "r²SCAN+SOC single point with band energies (72 atoms, 18 k-points, with a search for the band edges over many further k-points): 41 s on 16 vCPUs (Intel Xeon).", "Together these used 34 vCPU-minutes."]}}